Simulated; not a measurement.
{"formula": "LiBa4Pu3O12", "space_group": "C2/m", "property": "effective masses", "method": {"name": "r²SCAN without spin–orbit coupling or phonons, as the bare bands' conductivity masses, averaged over each edge's carriers at 300 K", "program": "The DFT code and BoltzTraP2 26.3.1"}, "notes": ["A carrier's mass is the harmonic mean over directions.", "The distance to the next band is the least at one k-point, among the states within 0.1 eV of the edge.", "A density-of-states mass is that of one band with both spins which would hold as many carriers.", "The moments are held in their order, which a real crystal may have lost at 300 K. Another order, even of nearly the same energy, can halve or double a heavy mass.", "In reality an actinide's 5f bands are much changed by spin–orbit coupling and by correlation, which are left out, so the figures for any edge that is made of them are only a rough guide.", "Coordinates of k are in the reciprocal axes of the conventional cell.", "The remaining notes are on the crystal's structure and ground state.", "A partly filled 5f shell has several states in r²SCAN, and a calculation can end in one that is up to 0.1 eV per atom above the lowest, with another gap and another ranking of the magnetic orders. An order of the 5f electrons can distort a crystal far more here than it really does: in our tests it strained a cubic one by 3.5%.", "r²SCAN puts the filled 5f levels of plutonium too high and the empty ones too low, so the real gap may be much wider than r²SCAN's, as it was by 1.5 to 2 eV in our tests of three dioxides.", "r²SCAN can choose the wrong magnetic order, or give one to a crystal that really has none."], "caution": "Some of these results are doubtful; see the notes after them.", "structure": {"cell": {"a": 8.616, "b": 12.264, "c": 7.468, "beta": 125.13}, "sites": [["Li", "2a", 0, 0, 0], ["Ba", "2c", 0, 0, 0.5], ["Ba", "2d", 0, 0.5, 0.5], ["Ba", "4e", 0.25, 0.25, 0], ["Pu", "2b", 0, 0.5, 0], ["Pu", "4f", 0.25, 0.25, 0.5], ["O", "4h", 0, 0.2203, 0.5], ["O", "4i", 0.2438, 0, 0.9487], ["O", "8j", 0.0876, 0.3733, 0.2461], ["O", "8j", 0.1597, 0.1357, 0.2681]], "relaxed_in": "r²SCAN", "starting_structure": "a calculated one from the Alexandria database"}, "values": {"electron_mass_mₑ": 12, "electron_masses_by_direction_mₑ": {"at 8° from [10−1]": 7.4, "at 2° from [101]": 15, "along b": 24}, "electron_density_of_states_mass_mₑ": 9.0, "effective_density_of_conduction_states_at_300_K_per_cm3": 6.7e+20, "conduction_bottom_at": "zone-boundary point k = (0, 1, 0.5)", "distance_to_the_next_conduction_band_of_its_spin_eV": 0.0, "distance_to_the_conduction_bottom_of_the_other_spin_eV": 0.05, "hole_mass_mₑ": 3.2, "hole_masses_by_direction_mₑ": {"at 5° from a": 1.5, "at 5° from the normal to the ab plane": 6.2, "along b": 8.3}, "hole_density_of_states_mass_mₑ": 2.2, "effective_density_of_valence_states_at_300_K_per_cm3": 8.3e+19, "valence_top_at": "Γ", "distance_to_the_next_valence_band_of_its_spin_eV": 0.19, "distance_to_the_valence_top_of_the_other_spin_eV": 0.19}, "ground_state": {"method": "r²SCAN", "program": "dft", "energy_above_hull_meV_per_atom": 0, "magnetic_order": "ferrimagnetic", "kind_of_order_is_decided_in_this_method": false}, "notes_on_the_results": {"notes": ["The gap of these bands, 0.90 eV, is well under HSE06's, 2.58, so their edges may be other states than the real ones, or have other shapes.", "The remaining notes are on the crystal's structure and ground state.", "The crystal's relaxation began in space group Im-3m with 20 atoms in the primitive cell, and didn't keep that symmetry.", "The ground state's moments on plutonium are the spins alone, without the orbital moments that spin–orbit coupling brings. The real moments on plutonium, and their order, may be quite different, or they may vanish.", "The magnetic order is undecided, since the lowest states are too close to rank with confidence.", "The gap depends on the order: in r²SCAN and on the same k-points, another state, with opposed spins and no net moment, has a gap that is 0.30 eV wider."], "on_the_method": {"known_error": "We have no test on magnets or on bands as narrow as its electrons' and holes', whose masses depend strongly on the functional, and whose real carriers often hop as small polarons."}}, "run_times": {"this_property": ["r²SCAN single point with band energies, 5 runs (20 atoms, 108 k-points, spin-polarised): from 88 s (bands at 56 k-points) to 1.9 min (bands at 320 k-points) on 16 vCPUs (AMD EPYC), summing to 8.4 min.", "BoltzTraP2, band interpolation and Boltzmann transport (20 atoms, 9 bands, 586 irreducible k-points): 7 s on 4 vCPUs (AMD EPYC).", "Together these used 2.3 vCPU-hours."]}}